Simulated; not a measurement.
{"formula": "V14WRu", "space_group": "Cmmm", "property": "relaxed structure and formation energy", "method": {"name": "r²SCAN", "program": "dft", "known_error": "On magnetic metals in our tests, it missed measured formation enthalpies by 0.08 eV per atom and volumes by 2% on average. Its competing phases and elements may have used any of our builds. Put on one zero, their energies agreed within 0.13 meV per atom in nine of ten, but about one magnetic run in fifty ended in another state."}, "notes": ["A learned potential took the relaxation's first steps, and DFT finished it. No distortion of lower symmetry was looked for, except any that an order of spins or orbitals brings, so the crystal may be unstable against one.", "The values with spin–orbit coupling rest on a further run, with no atom moved and the spins started along c. All the others leave it out.", "The hull is built from a list of measured and predicted phases of these elements, in the same method. Most of those were relaxed by a learned potential and then loosely by DFT, which in a few left the potential's cell as it was.", "In our tests the cohesive energies of 22 transition metals missed by 0.4 eV per atom on average, and a compound carries its elements' errors in proportion.", "The states at the Fermi level are averaged over about 0.1 eV.", "A label such as V1 counts that element's sites, in the structure's order.", "The formation energy is relative to bcc V, bcc W and hcp Ru.", "Our list of phases has no other structure of this formula, so none was compared."], "caution": "Some of these results are doubtful; see the notes after them.", "structure": {"cell": {"a": 5.994, "b": 8.466, "c": 8.453}, "sites": [["V", "2a", 0, 0, 0], ["V", "2b", 0.5, 0, 0], ["V", "4e", 0.25, 0.25, 0], ["V", "4f", 0.25, 0.25, 0.5], ["V", "8n", 0, 0.2514, 0.2434], ["V", "8o", 0.2486, 0, 0.2483], ["W", "2c", 0.5, 0, 0.5], ["Ru", "2d", 0, 0, 0.5]], "relaxed_in": "r²SCAN", "before_relaxation": {"source": "a calculated one from the Alexandria database", "space_group": "Cmmm", "cell": {"a": 6.041, "b": 8.51, "c": 8.496}, "sites": [["V", "2a", 0, 0, 0], ["V", "2b", 0.5, 0, 0], ["V", "4e", 0.25, 0.25, 0], ["V", "4f", 0.25, 0.25, 0.5], ["V", "8n", 0, 0.2512, 0.2437], ["V", "8o", 0.2491, 0, 0.2476], ["W", "2c", 0.5, 0, 0.5], ["Ru", "2d", 0, 0, 0.5]]}}, "values": {"formation_energy_eV_per_atom": -0.102, "energy_above_hull_meV_per_atom": 12, "cohesive_energy_eV_per_atom": 5.08, "band_gap_eV": 0.0, "states_at_fermi_level_per_eV_per_atom": 1.23, "unenhanced_sommerfeld_coefficient_mJ_per_K2_per_mol_of_atoms": 2.9, "density_g_per_cm3": 7.73, "volume_Å3_per_atom": 13.4, "magnetic_order": "antiferromagnetic", "kind_of_order_is_decided_in_this_method": false, "net_moment_μB_per_formula_unit": 0.0, "formation_energy_with_spin_orbit_eV_per_atom": -0.1, "band_gap_with_spin_orbit_eV": 0.0, "states_at_fermi_level_with_spin_orbit_per_eV_per_atom": 1.23, "dimensions_of_bonding": 3, "is_polar": false, "nearest_neighbours_Å": {"V–V": 2.55, "V–Ru": 2.59, "V–W": 2.59}, "neighbours": {"V1, V2 and V3": "14 V (8 at 2.55 to 2.59 and 6 at 2.94 to 3.00 Å)", "V4": "2 W at 2.59 Å, 2 Ru at 2.59 Å and 10 V (4 at 2.64 and 6 at 3.00 Å)", "V5": "12 V at 2.55 to 3.00 Å, 1 W at 3.02 Å and 1 Ru at 3.04 Å", "V6": "12 V (6 at 2.57 to 2.60 and 6 at 2.98 to 3.01 Å), 1 Ru at 2.60 Å and 1 W at 2.61 Å", "W": "12 V (4 at 2.59, 4 at 2.61 and 4 at 3.02 Å) and 2 Ru at 3.00 Å", "Ru": "12 V (4 at 2.59, 4 at 2.60 and 4 at 3.04 Å) and 2 W at 3.00 Å"}, "lowest_mixture_of_other_formulas": [{"formula": "V7Ru", "space_group": "I4/mmm", "share_of_atoms": 0.5, "formation_energy_eV_per_atom": -0.198, "structure_is_from": "Alexandria"}, {"formula": "V9W", "space_group": "P2_1/m", "share_of_atoms": 0.446, "formation_energy_eV_per_atom": -0.027, "structure_is_by_analogy": true}, {"formula": "V2W", "space_group": "P-3m1", "share_of_atoms": 0.054, "formation_energy_eV_per_atom": -0.06, "structure_is_from": "Alexandria"}], "energy_above_that_mixture_meV_per_atom": 12}, "notes_on_the_results": {"notes": ["The magnetic order is undecided, since the lowest states are too close to rank with confidence. Only some starts reach its moments, and DFT often gives such a metal moments that the real one lacks, so this one's may not be real."]}, "run_times": {"relaxation_and_ground_state": ["The learned potential PET-OMat, first guess at the structure, which DFT may not use (16 atoms): 11 s on 4 vCPUs (AMD EPYC).", "r²SCAN single point, 7 runs (16 atoms): from 12 s (180 k-points, light settings) to 27 s (48 k-points, spin-polarised) on 4 vCPUs, summing to 2.1 min.", "r²SCAN single point, 20 runs: from 11 s (16 atoms, 144 k-points, spin-polarised, light settings) to 5.9 min (32 atoms, 480 k-points, spin-polarised) on 16 vCPUs, summing to 16 min.", "r²SCAN relaxation, 7 runs: from 39 s (16 atoms, 960 k-points, 5 steps) to 12 min (32 atoms, 480 k-points, spin-polarised, 6 steps) on 16 vCPUs (AMD EPYC), summing to 17 min.", "r²SCAN single point with band energies (32 atoms, 480 k-points, bands at 189 k-points, spin-polarised): 5.5 min on 16 vCPUs (AMD EPYC).", "r²SCAN single point with density of states (32 atoms, 54 k-points, 432-point k-mesh for the density of states, spin-polarised): 2.7 min on 16 vCPUs (Intel Xeon).", "r²SCAN+SOC single point with density of states (32 atoms, 54 k-points, 432-point k-mesh for the density of states): 4.8 min on 16 vCPUs (AMD EPYC).", "Together these used 13 vCPU-hours."]}}